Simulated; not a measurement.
{"formula": "HfPtSn", "space_group": "F-43m", "property": "relaxed structure and ground state", "method": {"name": "vdW-DF3-opt2", "program": "VASP 6.6.1", "in_general": "The crystal is relaxed with density functional theory in VASP, a plane-wave PAW code, using vdW-DF3-opt2, a nonlocal van der Waals functional, with spin. DFT starts from a learned potential's guess (PET-MAD or PET-OMat) where that lies near the starting structure, and from the starting structure too where the guess goes far. A few collinear magnetic orders are tried wherever a moment survives, and the relaxation keeps the starting symmetry unless such an order lowers it. All this is at 0 K, for perfectly ordered crystals, without zero-point energy, spin–orbit coupling or a Hubbard U. VASP gives the energies, forces and stresses, and our own optimiser moves the atoms and the cell, with the stress corrected for the finite cutoff."}, "structure": {"cell": {"a": 6.339}, "sites": [["Hf", "4a", 0, 0, 0], ["Pt", "4c", 0.25, 0.25, 0.25], ["Sn", "4b", 0.5, 0.5, 0.5]], "relaxed_in": "vdW-DF3-opt2", "starting_structure": "a calculated one from the Open Quantum Materials Database", "before_relaxation": {"space_group": "F-43m", "cell": {"a": 6.37}, "sites": [["Hf", "4a", 0, 0, 0], ["Pt", "4c", 0.25, 0.25, 0.25], ["Sn", "4b", 0.5, 0.5, 0.5]]}}, "values": {"volume_Å3_per_atom": 21.22, "density_g_per_cm3": 12.84, "formation_energy_eV_per_atom": -0.961, "band_gap_eV": 0.89, "least_direct_gap_eV": 1.82, "magnetic_order": "none"}, "notes_on_the_results": {"notes": ["Relaxed HfPtSn: space group F-43m, 3 atoms in the primitive cell, 21.22 Å³ per atom, 12.84 g/cm³", "Neighbours: Hf has 4 Pt at 2.74 Å and 6 Sn at 3.17 Å. Pt has 4 Sn at 2.74 Å and 4 Hf at 2.74 Å. Sn has 4 Pt at 2.74 Å and 6 Hf at 3.17 Å.", "Formation energy: −0.961 eV per atom, from hcp Hf (space group P6_3/mmc), fcc Pt (space group Fm-3m) and white Sn (space group I4_1/amd; vdW-DF3-opt2 puts this form 13 meV per atom lower than grey Sn).", "Magnetism: no moments survive from a start with parallel spins.", "Band gap (vdW-DF3-opt2): 0.89 eV, indirect, from Γ to X. The least direct gap is 1.82 eV, at X."]}, "run_times": {"this_calculation": ["The learned potential PET-MAD, first guess at the structure, which DFT may not use (3 atoms): 14 s on 4 vCPUs (AMD EPYC).", "VASP, vdW-DF3-opt2 single point, 3 runs (3 atoms): from 20 s (7×7×7 k-mesh) to 27 s (8×8×8 k-mesh) on 16 vCPUs, summing to 68 s.", "The learned potential PET-OMat, finite-difference Hessian to precondition DFT's relaxation (3 atoms): 10 s on 4 vCPUs (AMD EPYC).", "VASP, vdW-DF3-opt2 relaxation (3 atoms, 5×5×5 k-mesh, 3 steps): 37 s on 16 vCPUs (AMD EPYC).", "VASP, vdW-DF3-opt2 single point with band energies (3 atoms, 7×7×7 k-mesh, bands at 118 k-points): 42 s on 16 vCPUs (Intel Xeon).", "Together these used 41 vCPU-minutes."]}}